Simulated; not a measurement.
{"material": "amorphous In₁₉Sn₁₁Se₇₀", "nominal_atomic_percent": {"In": 19.0, "Se": 70.0, "Sn": 11.0}, "how_its_cells_were_made": "A learned potential (a NEP) cooled 6 melts of about 99 atoms (starting temperature 1200 K) at 2.1 to 6.3 K/ps, under 0.3 GPa, and another, PET-MAD, annealed them. VASP, in r²SCAN+rVV10 without spin, then relaxed each glass's atoms and volume at 0 K. The melts were cooled under a load, which was chosen to bring six trial glasses near their measured densities. So fast a quench leaves more disorder than a real glass has, and the composition may really crystallise or unmix.", "remarks": ["Some of these results are doubtful; see the notes after them."], "cell": "Number 2 of 5. One cell's values scatter about the glass's.", "atoms_in_the_cell": {"In": 20, "Se": 72, "Sn": 11}, "structure": {"method": "A learned potential's quench, last relaxed in r²SCAN+rVV10 by our DFT code.", "cubic_cell_side_angstrom": 14.32, "positions_angstrom": {"In": [[5.01, 0.33, 7.17], [11.24, 11.42, 3.27], [0.09, 7.07, 1.42], [5.37, 12.59, 1.11], [0.42, 7.34, 9.72], [8.88, 11.45, 14.1], [6.89, 1.42, 10.55], [8.42, 12.3, 6.57], [11.92, 6.04, 12.94], [13.4, 8.98, 6.02], [9.29, 4.21, 5.22], [7.91, 5.41, 11.59], [3.45, 8.08, 3.59], [7.75, 9.82, 2.76], [9.06, 5.49, 1.11], [2.66, 1.26, 9.29], [4.01, 10.8, 6.26], [4.32, 4.74, 10.26], [0.6, 10.4, 2.8], [9.6, 12.8, 10.39]], "Se": [[9.21, 7.49, 2.98], [5.03, 9.99, 0.25], [4.94, 14.21, 9.77], [12.16, 6.77, 10.14], [3.66, 13.55, 2.82], [5.37, 7.13, 6.69], [13.33, 11.4, 4.88], [7.81, 12.44, 1.98], [5.35, 9.81, 3.61], [6.2, 9.27, 7.19], [2.43, 12.09, 7.96], [7.95, 3.44, 13.57], [13.32, 3.38, 8.18], [13.01, 0.65, 4.62], [12.29, 14.19, 8.5], [12.02, 4.94, 4.79], [1.58, 5.41, 11.0], [11.11, 12.92, 13.9], [6.86, 3.88, 9.73], [7.86, 0.66, 12.83], [7.24, 9.27, 14.19], [0.74, 0.22, 3.54], [12.69, 10.57, 8.49], [12.61, 3.55, 11.83], [10.57, 10.1, 11.84], [10.88, 8.04, 6.7], [1.88, 13.06, 11.77], [7.88, 6.61, 4.72], [6.56, 3.75, 5.95], [2.25, 8.64, 1.39], [10.66, 9.67, 1.28], [14.03, 11.05, 10.35], [0.2, 6.81, 7.11], [3.78, 9.94, 12.38], [8.51, 7.28, 9.52], [6.51, 1.49, 5.43], [9.75, 4.52, 7.84], [5.59, 6.73, 11.93], [1.59, 9.63, 9.98], [9.87, 13.81, 5.08], [4.8, 0.02, 13.6], [9.36, 10.45, 4.84], [8.72, 10.91, 8.77], [2.58, 11.85, 4.02], [3.49, 3.39, 8.21], [8.6, 3.45, 2.76], [13.28, 8.3, 3.33], [10.46, 3.05, 11.01], [6.08, 6.09, 1.16], [2.38, 14.24, 6.92], [0.69, 1.82, 1.81], [13.09, 1.98, 13.48], [2.19, 8.97, 5.68], [3.78, 5.6, 4.23], [5.96, 12.61, 5.78], [8.62, 0.45, 8.8], [11.84, 5.2, 1.15], [11.36, 13.64, 1.79], [5.26, 10.62, 10.77], [0.1, 11.53, 0.46], [12.0, 13.65, 10.75], [9.43, 6.87, 13.18], [2.52, 13.63, 13.94], [4.82, 2.54, 2.34], [7.59, 12.68, 12.08], [1.63, 3.45, 5.37], [1.19, 4.83, 0.73], [0.88, 0.73, 10.99], [4.03, 7.07, 8.66], [10.29, 1.68, 5.84], [3.72, 3.56, 12.77], [13.69, 7.97, 13.32]], "Sn": [[6.23, 4.75, 3.48], [2.88, 6.26, 13.25], [12.09, 5.75, 7.43], [2.35, 3.71, 2.87], [12.39, 10.36, 13.78], [6.11, 8.34, 9.84], [13.47, 2.94, 5.63], [10.7, 8.98, 9.29], [12.12, 2.54, 1.62], [10.82, 2.05, 8.51], [5.59, 3.75, 0.14]]}}, "density": {"method": "The volume that VASP's r²SCAN+rVV10 gave after the learned potential's quench.", "known_error": "It was about 4% under the measured density in 32 chalcogenide glasses and films.", "g_per_cm3": 5.25}, "thermal_conductivity": {"method": "Calculated by the harmonic theory of Allen and Feldman, in r²SCAN+rVV10 without spin, by our plane-wave PAW DFT code. That relaxed the cell's atoms again at its volume, to 0.003 eV/Å, and found its force constants by perturbation theory, at 300 eV and Γ. They were interpolated to 4×4×4 wavevectors. The long-ranged forces of the Born charges are left out in this cell, where the filled and empty levels at that k-point, which may be a defect's, lie within 0.5 eV, and the levels there are smeared by 0.05 eV. A mode's diffusivity sums its couplings to the others by the heat flux, and we gave that sum's delta function a Gaussian's standard deviation of 0.38 meV, which is four spacings of the lower half of the modes. The modes have Bose–Einstein statistics, and the structure is frozen at every temperature. Anharmonicity, the long free paths of sound waves, any electrons' heat and a film's interfaces are left out.", "known_error": "It usually reads low, and it failed its check on changes. For about 35 chalcogenide glasses and films at room temperature, it gave a median of about 0.75 of the measured value, and 0.6 to 1.15 for eight in ten. Most bulk selenides read about 0.7, as did Ge₂Sb₂Te₅, the best-measured film, while one laboratory's films and two Te-rich glasses mostly read high. It followed the changes among bulk Ge–Ga–Se glasses, but among like tellurides it did worse than assuming none. Other temperatures are unchecked, and many such glasses soften or crystallise below 600 K.", "at_300_k_w_per_m_k": 0.183, "along_x_y_and_z_at_300_k_w_per_m_k": [0.189, 0.169, 0.191], "by_temperature_w_per_m_k": {"100 K": 0.163, "150 K": 0.174, "200 K": 0.179, "250 K": 0.181, "300 K": 0.183, "400 K": 0.184, "500 K": 0.185, "600 K": 0.185}}, "notes_on_the_results": {"remarks": ["5 of the 6 melts showed Bragg peaks at first, and ended amorphous only when cooled again, faster.", "1 of the 6 melts ended with crystallites or stacked layers, and is left out."]}, "run_times": ["r²SCAN+rVV10 relaxation, perturbation theory and Allen–Feldman sums in our DFT code (103 atoms): 1,128 s on 16 vCPUs (AMD EPYC)."]}